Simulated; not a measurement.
{"formula": "VMn2NiP2", "space_group": "Pmc2_1", "property": "surface energy and work function", "of": {"face": "(0 1 0)", "termination": "Mn, with P at 0.35 Å beneath it as cut"}, "method": {"name": "r²SCAN on a slab", "program": "dft", "known_error": "In our r²SCAN tests on four faces of Fe and Ni, work functions were 0.25 to 1.0 eV too low, and Fe's mean surface energy matched measurement; other magnets' are untested."}, "notes": ["The slab was started in the crystal's magnetic order, and no other was tried at the face.", "The surface stress is rough: in our test on one face of a metal, it went from 0.8 to 1.9 N/m with the mesh and the thickness.", "The moments are sizes, for each element's outermost atoms, however deep those lie. Each is within a sphere whose radius is about 0.4 of its atom's shortest bond, so a change in that bond at the face changes the value by that alone.", "The cut breaks 28.1 Mn–P (2.31 to 2.63 Å), 18.7 Mn–Mn (2.73 to 2.76 Å) and 9.4 Mn–Ni (2.81 Å) bonds per nm², for the two new faces together.", "The slab is bare and stoichiometric. A learned potential (PET-OMat) chose its cut and starting positions, from which r²SCAN relaxed it. A reconstruction may have been missed, and no other thickness was tried.", "The remaining notes are on the crystal's structure and ground state.", "A non-collinear magnetic order, of which none was calculated, may be lower.", "r²SCAN can give a metal moments that are too large, or that the real one lacks, and can choose the wrong order.", "r²SCAN's large moments on Mn made several metals' volumes over 5% too large in our tests."], "caution": "The crystal's structure or ground state is in some doubt; see the notes after the results.", "values": {"surface_energy_J_per_m2": 1.37, "work_function_eV": 4.33, "tensile_surface_stress_averaged_over_directions_N_per_m": 1.5, "outer_atoms_move_out_from_slab_middle_A": {"Mn": -0.1}, "moment_within_spheres_of_topmost_atoms_μB": {"Mn": 3.59, "V": 1.58}, "their_moment_within_spheres_in_the_crystal_μB": {"Mn": 3.53, "V": 1.53}}, "structure": {"cell": {"a": 3.563, "b": 6.868, "c": 5.994}, "sites": [["V", "2a", 0, 0.0779, 0], ["Mn", "2a", 0, 0.3097, 0.3953], ["Mn", "2b", 0.5, 0.4231, 0.0623], ["Ni", "2b", 0.5, 0.1801, 0.6742], ["P", "2a", 0, 0.3718, 0.7697], ["P", "2b", 0.5, 0.1224, 0.2967]], "relaxed_in": "r²SCAN", "starting_structure": "a calculated one, made by putting other elements into a structure from the Materials Project or the Crystallography Open Database and relaxing it with the learned potential PET-OMat", "slab": {"atoms": 48, "thickness_A": 13.7, "surface_cell": {"a": 5.99, "b": 7.13, "gamma": 90.0}}}, "ground_state": {"method": "r²SCAN", "program": "dft", "energy_above_hull_meV_per_atom": 16, "magnetic_order": "antiferromagnetic"}, "notes_on_the_results": {"notes": ["The remaining notes are on the crystal's structure and ground state.", "In its magnetic order, a distortion strains the crystal by up to 0.4% and shifts atoms by up to 0.04 Å, which is averaged out in the structure that is given.", "The ground state's bands, in r²SCAN, touch or overlap only slightly, and that functional can close a real gap."]}, "run_times": {"this_property": ["The learned potential PET-OMat, first guess at the structure, which DFT may not use (24 atoms): 12 s on 4 vCPUs (AMD EPYC).", "The learned potential PET-OMat, screening and relaxations of candidate slabs, 3 runs (at most 96 atoms): from 96 s (1 face) to 4.1 min (11 faces) on 16 vCPUs (AMD EPYC), summing to 7.8 min.", "r²SCAN relaxation in a fixed cell, 3 runs (spin-polarised, cell with vacuum): from 11 min (48 atoms, 36 k-points, 8 steps) to 18 min (96 atoms, 18 k-points, 6 steps) on 16 vCPUs (Intel Xeon), summing to 43 min.", "r²SCAN single point, 6 runs (spin-polarised): from 1.8 min (48 atoms, 352 k-points) to 22 min (72 atoms, 48 k-points, cell with vacuum) on 16 vCPUs, summing to 40 min.", "r²SCAN relaxation in a fixed cell (48 atoms, 42 k-points, spin-polarised, cell with vacuum, 7 steps): 4.0 min on 16 vCPUs (AMD EPYC).", "r²SCAN single point, 2 runs (spin-polarised): 2.1 min (48 atoms, 80 k-points, cell with vacuum) and 2.4 min (24 atoms, 800 k-points) on 16 vCPUs (AMD EPYC).", "Together these used 27 vCPU-hours.", "These runs were for 4 cuts of its faces together."]}}